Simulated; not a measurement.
{"formula": "SrPd3B", "space_group": "I4mm", "property": "optical response and colour of a metal", "method": {"name": "r²SCAN", "program": "dft", "known_error": "In our tests on 21 metals, its reflectance near 633 nm missed the measured one by 4 percentage points in the median, but by 19 to 28 in copper, TiN and AuAl₂, and in an earlier test by 38 in VN."}, "notes": ["The spectrum is that of independent particles, without local fields or spin–orbit coupling. The free electrons' damping isn't calculated, but taken as 0.1 eV. The transitions between bands are smeared by 0.1 eV, and their lifetimes, which would smooth peaks and dips, are left out.", "A reflectance is a flat surface's at normal incidence, and the colour is that of its mirror reflection in daylight. They and ε are means over polarisations. The film is free-standing and has that mean ε, and the sunlight is AM1.5G. The sphere is far smaller than the wavelength, and a value for a range is a mean over photon energy.", "The lowest plasmon is taken as the first energy at which ε₁ rises through zero with an ε₂ under 2, or under 5 if that zero is sharp."], "values": {"unscreened_plasma_energy_of_free_electrons_eV": 4.12, "least_unscreened_plasma_energy_over_polarisations_eV": 3.65, "polarisation_of_plasmon_and_onset": "along c", "lowest_plasmon_eV": null, "interband_onset_eV": 0.45, "reflectance_percent": {"450 nm": 50, "550 nm": 53, "633 nm": 50, "650 nm": 50}, "permittivity_at_633_nm": {"ε1": 5.0, "ε2": 20}, "interband_ε2": {"0.5 eV": 1.4, "0.75 eV": 13, "1 eV": 23, "1.25 eV": 31, "1.5 eV": 20, "2 eV": 21, "3 eV": 13, "5 eV": 5.0}, "colour_CIELAB": {"L*": 77, "a*": -1, "b*": 2, "C*": 2}, "sunlight_absorbed_by_an_opaque_piece_percent": 46, "daylight_through_a_10_nm_film_percent": 23, "width_of_hyperbolic_range_eV": 0.0, "absorption_of_a_small_sphere_in_water_um2_per_um3": {"400 to 700 nm": 16, "700 to 1350 nm": 5.3}, "mean_interband_ε2_from_800_to_2500_nm": 20}, "structure": {"cell": {"a": 4.089, "c": 9.897}, "sites": [["Sr", "2a", 0, 0, 0], ["Pd", "2a", 0, 0, 0.4505], ["Pd", "4b", 0, 0.5, 0.2438], ["B", "2a", 0, 0, 0.6618]], "relaxed_in": "r²SCAN", "starting_structure": "a calculated one from the Alexandria database"}, "ground_state": {"method": "r²SCAN", "program": "dft", "energy_above_hull_meV_per_atom": 91, "magnetic_order": "none"}, "notes_on_the_results": {"notes": ["The free electrons' plasma energy is 4.12 eV (3.6 across c and 4.9 along c). The plasmon is given for light polarised along c, where the crystal conducts best. That polarisation's ε₁ first rises through zero at 1.03 eV, but with an ε₂ of 28 that is too damped to count as a plasmon. That polarisation has no plasmon up to 24 eV.", "Up to 8 eV, the mean ε₂ of the transitions between bands has a local peak of 33 at 1.2 eV. For light polarised along c, the ε₂ of the transitions between bands first reaches 1 at 0.45 eV.", "At 633 nm, by axis, ε is 7.7 + 25i across c and −0.33 + 11i along c. Depending on the polarisation, it reflects 53% across c and 45% along c, a contrast of 8 points.", "The absorption of a small sphere of it in water has no strong, clear peak between 0.5 and 5 eV, but rises to 88 μm² per μm³ by 5 eV. The sphere's plasmon needs ε₁ near −3.5 and a small ε₂.", "From 1.11 eV to 2.15 eV, ε₁ is negative for one polarisation and positive for another, and that is the widest of several such stretches. But to count as hyperbolic it has to be larger in size than ε₂ in both, and no such range is 0.05 eV wide. Within that stretch it comes nearest at 1.60 eV, where ε is 8.8 + 22i across c and −9.9 + 15i along c."]}, "run_times": {"this_property": ["r²SCAN single point with independent-particle optics (5 atoms, 864 k-points, 80 bands, k·p interpolation between the k-points): 67 s on 4 vCPUs (Intel Xeon)."]}}